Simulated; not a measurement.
{"formula": "FeSi", "space_group": "P2_13", "property": "relaxed structure and ground state", "method": {"name": "rev-vdW-DF2", "program": "VASP 6.6.1", "in_general": "The crystal is relaxed with density functional theory in VASP, a plane-wave PAW code, using rev-vdW-DF2, a nonlocal van der Waals functional, with spin. DFT starts from a learned potential's guess (PET-MAD or PET-OMat) where that lies near the starting structure, and from the starting structure too where the guess goes far. A few collinear magnetic orders are tried wherever a moment survives, and the relaxation keeps the starting symmetry unless such an order lowers it. All this is at 0 K, for perfectly ordered crystals, without zero-point energy, spin–orbit coupling or a Hubbard U. VASP gives the energies, forces and stresses, and our own optimiser moves the atoms and the cell, with the stress corrected for the finite cutoff."}, "values": {"volume_Å3_per_atom": 10.91, "density_g_per_cm3": 6.39, "formation_energy_eV_per_atom": -0.513, "band_gap_eV": 0.16, "least_direct_gap_eV": 0.18, "magnetic_order": "none"}, "structure": {"cell": {"a": 4.435}, "sites": [["Fe", "4a", 0.1142, 0.1142, 0.1142], ["Si", "4a", 0.4095, 0.4095, 0.4095]], "relaxed_in": "rev-vdW-DF2", "starting_structure": "a calculated one from the Materials Project", "before_relaxation": {"space_group": "P2_13", "cell": {"a": 4.402}, "sites": [["Fe", "4a", 0.1131, 0.1131, 0.1131], ["Si", "4a", 0.4087, 0.4087, 0.4087]]}}, "notes_on_the_results": {"notes": ["Relaxed FeSi: space group P2_13, 8 atoms in the primitive cell, 10.91 Å³ per atom, 6.39 g/cm³", "Neighbours: Fe has 7 Si (1 at 2.27, 3 at 2.30 and 3 at 2.50 Å) and 6 Fe at 2.72 Å. Si has 7 Fe (1 at 2.27, 3 at 2.30 and 3 at 2.50 Å). The shortest Si–Si distance is 2.75 Å.", "Formation energy: −0.513 eV per atom, from ferromagnetic bcc Fe (space group Im-3m) and Si (space group Fd-3m).", "Magnetism: no moments. No lower state came from starting with parallel or opposed spins.", "Band gap (rev-vdW-DF2): 0.16 eV, indirect, from a point near k = (0.29, 0.07, 0.07) to a point near k = (0.35, 0, 0.18). At their nearest, the two edges' k-points lie 0.21 Å⁻¹ apart. The least direct gap is 0.18 eV, at a point near k = (0.36, 0.14, 0.02). Here k is in the reciprocal axes of the conventional cell."]}, "run_times": {"this_calculation": ["VASP, rev-vdW-DF2 single point, 12 runs (8 atoms): from 19 s (5×5×5 k-mesh, light settings) to 3.1 min (250 k-points, spin-polarised, light settings) on 16 vCPUs, summing to 10 min.", "VASP, rev-vdW-DF2 single point, 9 runs (16 atoms, spin-polarised, light settings): from 77 s (64 k-points) to 25 min (128 k-points) on 32 vCPUs, summing to 40 min.", "The learned potential PET-OMat, finite-difference Hessian to precondition DFT's relaxation, 3 runs (8 atoms): 9 to 12 s each on 4 vCPUs (AMD EPYC), summing to 30 s.", "VASP, rev-vdW-DF2 relaxation, 3 runs (8 atoms): from 67 s (108 k-points, 3 steps) to 5.8 min (250 k-points, spin-polarised, 7 steps) on 16 vCPUs, summing to 12 min.", "VASP, rev-vdW-DF2 single point with band energies (8 atoms, 250 k-points, bands at 172 k-points): 1.9 min on 16 vCPUs (AMD EPYC).", "Together these used 28 vCPU-hours."]}}